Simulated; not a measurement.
{"formula": "TiVMn2", "space_group": "Fm-3m", "property": "magnetic moments under pressure", "method": {"name": "r²SCAN, from cells of slightly less and more volume with the shape and atoms relaxed, at 0 K", "program": "dft", "known_error": "In our tests of r²SCAN on three strongly magnetic metals, the net moment's fall with pressure was within 12% of the measured one in two of them, but three times too small in YFe₂, and in 29 crystals whose d ln m/d ln V was 1 or more, another meta-GGA found no magnetic order in half, and typically differed by a factor of two in the rest."}, "notes": ["r²SCAN can give V, Cr or Mn moments that are too large, or that the real metal lacks, and may then make it far too soft. In one test, on ten metals in which a third or more of the atoms were of those elements and had at least 1 μB, three bulk moduli were 24 to 43% below the measured ones, and the rest within 18%.", "The remaining notes are on the crystal's structure and ground state.", "r²SCAN can give a metal moments that are too large, or that the real one lacks, and can choose the wrong order."], "caution": "Some of these results are doubtful; see the notes after them.", "structure": {"cell": {"a": 5.932}, "sites": [["Ti", "4a", 0, 0, 0], ["V", "4b", 0.5, 0.5, 0.5], ["Mn", "8c", 0.25, 0.25, 0.25]], "relaxed_in": "r²SCAN", "starting_structure": "a calculated one from the Open Quantum Materials Database"}, "values": {"log_moment_slope_with_log_volume": 5.12, "hydrostatic_bulk_modulus_GPa": 63.8}, "ground_state": {"method": "r²SCAN", "program": "dft", "energy_above_hull_meV_per_atom": 22, "magnetic_order": "ferrimagnetic"}, "notes_on_the_results": {"notes": ["With 0.5% less and more volume (steps of 0.005 in ln V), and the shape and atoms relaxed, in the same magnetic order, the pressure changes by +0.320 and −0.318 GPa, which is a bulk modulus of 63.8 GPa.", "The integral of the spin density's size, which is 1.76 μB per atom, changes by −2.61% when squeezed and by +2.51% when stretched, so d ln m/d ln V is 5.12. The net moment changes by −0.0243 and +0.0243 μB per formula unit.", "The usual steps of 2%, with a looser tolerance on the forces, were set aside, since their modulus differed from that of a first calculation of the elastic constants. The cause may be numerical, but these results may also hold only for small changes of volume.", "Its elastic constants give a hydrostatic bulk modulus of 57.5 GPa instead, so the modulus and any slopes are rough.", "The three cells that give the values were all relaxed in the DFT code. The run times, inputs and messages also cover those of the larger steps.", "The remaining notes are on the crystal's structure and ground state.", "Another structure of this formula, one from OQMD in space group P4/mmm, lies 17 meV per atom below the crystal."]}, "run_times": {"this_property": ["r²SCAN relaxation in a fixed cell, 3 runs (4 atoms, 16×16×16 k-mesh, spin-polarised, 1 step): 4 to 7 s each on 16 vCPUs (AMD EPYC), summing to 17 s.", "r²SCAN relaxation in a fixed cell, 3 runs (4 atoms, 16×16×16 k-mesh, spin-polarised, 1 step): 13 to 20 s each on 4 vCPUs (Intel Xeon), summing to 47 s.", "Together these used 7.7 vCPU-minutes."]}}